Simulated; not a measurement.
{"formula": "Cs2K2Au2O", "space_group": "C2/m", "property": "Mössbauer parameters", "of": {"nucleus": "197Au"}, "method": {"name": "r²SCAN", "program": "dft", "known_error": "Those of linear gold(I) were 11 to 38% too small, and those of square-planar gold(III) up to 1.9 mm/s off, most of all where the measured one is near zero."}, "notes": ["Spin–orbit coupling is left out, which can move the gradients at and beside Au. In our tests it moved some heavy elements' by next to nothing, and Bi's in Bi₂Se₃ by over half.", "Where the asymmetry is near 1, the signs and Vzz's axis say little.", "The line was fitted to shifts from −1.47 to +2.45 mm/s, so one outside that range may be further off.", "The remaining notes are on the crystal's structure and ground state.", "In an intermetallic compound, boride, carbide or silicide of a transition metal, the gap in r²SCAN can be too wide as well as too narrow."], "structure": {"cell": {"a": 16.402, "b": 4.462, "c": 7.611, "beta": 117.46}, "sites": [["Cs", "4i", 0.496, 0, 0.7451], ["K", "4i", 0.1742, 0, 0.1622], ["Au", "4i", 0.1628, 0, 0.6684], ["O", "2a", 0, 0, 0]], "relaxed_in": "r²SCAN", "starting_structure": "a calculated one from the Alexandria database"}, "values": {"sites": {"Au": {"isomer_shift_mm_per_s": null, "quadrupole_splitting_mm_per_s": 0.15, "Vzz_1e21_V_per_m2": 1.25, "asymmetry": 0.97}}}, "ground_state": {"method": "r²SCAN", "program": "dft", "energy_above_hull_meV_per_atom": 65, "magnetic_order": "none"}, "notes_on_the_results": {"notes": ["The parameters are for atoms at rest. Velocities are for the γ ray of 77.3 keV. The splitting has the sign of eQVzz, for the ground level's tabulated quadrupole moment Q of +547 mb (Stone, IAEA, INDC(NDS)-0833, 2021).", "At Au the isomer shift comes out as +8.18 mm/s.", "At Au the asymmetry is so near 1 that the quadrupole splitting and Vzz have no sign.", "By Löwdin's projections in the DFT code, Au's d orbitals hold 9.90 electrons, and dxy + dx²−y² − (dxz + dyz)/2 − dz² is 0.00, with z along the axis of Vzz. These counts move charge from anions to cations, so they compare only between sites with like neighbours, and to about 0.03 electron. A positive imbalance makes Vzz more positive, but uneven p orbitals, which aren't counted, often outweigh it.", "The isomer shift is against a source in Pt, from the density at the nucleus by a straight line that is fitted to the measured shifts of 12 sites. It misses those by nearly a fifth of their range, so the shift isn't given as a value."]}, "run_times": {"this_property": ["r²SCAN single point with electric field gradients (7 atoms, 160 k-points): 30 s on 4 vCPUs (Intel Xeon).", "r²SCAN single point (7 atoms, 160 k-points): 22 s on 4 vCPUs (Intel Xeon).", "Together these used 3.5 vCPU-minutes."]}}